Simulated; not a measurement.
{"formula": "FeSb2O4", "space_group": "P4_2/mbc", "property": "the optical frequencies, with the atoms that move in each", "method": {"name": "lattice dynamics at Γ, starting from the crystal as relaxed in MS2", "program": "VASP 6.6.1", "run_in": "MS2", "as_run": ["VASP calculated the vibrations at Γ from displacements in MS2, for the relaxed crystal."], "in_general": "The harmonic frequencies at the zone centre of the primitive cell are calculated in the ground state's own method and magnetic order, for a metal or an insulator. They leave out the longitudinal shift, anharmonicity and the rest of the zone, so they can't show that a crystal is stable. Against 15 or more crystals' measurements, r²SCAN's and HSE06's highest frequency was typically 2 or 3% off, more if soft. Our DFT code gives the force constants, or VASP the forces on displaced atoms, from which our own scripts take them. The scripts impose the crystal's symmetry and the acoustic sum rule, and find the modes."}, "notes": ["VASP calculated the vibrations at Γ from displacements in MS2, for the relaxed crystal."], "caution": "Some of these results are doubtful; see the notes after them.", "values": {"lowest_optical_vibration_at_Γ_in_cm⁻¹": -48, "highest_vibration_at_Γ_without_the_longitudinal_shift_in_cm⁻¹": 655}, "structure": {"cell": {"a": 8.125, "c": 5.879}, "sites": [["Fe", "4d", 0, 0.5, 0.25], ["Sb", "8h", 0.1571, 0.156, 0], ["O", "8g", 0.1709, 0.6709, 0.25], ["O", "8h", 0.1283, 0.3996, 0]], "relaxed_in": "MS2", "starting_structure": "a measured one from the Crystallography Open Database"}, "notes_on_the_results": {"notes": ["Optical vibrations at Γ in cm⁻¹, each with the element that has the largest share of its kinetic energy: 48i (84% Sb), 52 (×2, 88% Sb), 54 (80% Sb), 80 (81% Sb), 83 (62% O), 88 (86% Sb), 97 (×2, 81% Sb), 105 (×2, 88% Sb), 116 (95% Sb), 117 (94% Sb), 124 (×2, 61% O), 133 (82% O), 141 (×2, 76% Sb), 150 (92% Sb), 158 (×2, 55% Sb), 166 (91% Sb), 168 (×2, 58% O), 168 (78% O), 169 (49% Fe), 179 (96% Sb), 189 (97% Sb), 189 (88% Sb), 208 (61% O), 230 (80% O), 254 (×2, 34% Sb), 265 (×2, 64% Fe), 274 (×2, 76% O), 278 (85% O), 299 (×2, 71% Fe), 319 (61% O), 330 (91% O), 358 (89% O), 362 (×2, 48% O), 384 (74% Fe), 399 (×2, 68% O), 416 (×2, 99% O), 416 (51% Fe), 430 (97% O), 434 (×2, 72% O), 439 (98% O), 497 (66% O), 499 (64% O), 500 (97% O), 506 (×2, 81% O), 508 (99% O), 512 (96% O), 522 (99% O), 523 (×2, 85% O), 554 (×2, 94% O), 555 (94% O), 558 (94% O), 559 (92% O), 565 (×2, 90% O), 568 (95% O), 577 (×2, 93% O), 596 (98% O), 626 (95% O), 634 (98% O), 641 (×2, 96% O), 655 (95% O).", "The lowest frequency is too near zero to tell whether the crystal would distort, since for such a vibration a real one under 56 cm⁻¹ can't be told from an imaginary one.", "With an imaginary vibration, no element's frequency in step with its copies is given, nor the root mean square of all."], "on_the_method": {"caveats": ["The lowest frequency is too near zero to tell whether the crystal would distort, since for such a vibration a real one under 56 cm⁻¹ can't be told from an imaginary one."]}}, "run_times": {"this_calculation": ["VASP, MS2 forces in one displaced cell for Γ phonons, 16 runs (28 atoms, 216 k-points): 58 min to 4.2 h each on 16 vCPUs, summing to 41 h."]}}